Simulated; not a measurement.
{"what": "Modifying a surface, as before an etch: added HF, on a rearranged form of bare β-Si₃N₄(0001)", "coverage": "9 HF molecules in the cell, which is 6.0 per nm², or 3 for each (1×1) cell of the unreconstructed face", "series": "The coverage changes, through 1, 2, 4, 7, 9 and 14 in the cell.", "method": "Plane-wave PAW DFT in our DFT code, with a smooth cutoff centred on 570 eV, a Γ-centred 2×2 mesh, a dipole correction, and Gaussian smearing of 0.02 eV, extrapolated to zero. Slabs and gases were relaxed in r²SCAN+rVV10. RPBE, rev-vdW-DF2 and HSE06 are single points on the r²SCAN+rVV10 structures and lattice, and of those only rev-vdW-DF2 has dispersion. The cell keeps the untreated lattice, so a modified layer can be strained. Energies have no zero-point, thermal or spin–orbit terms, and none is a barrier. Each slab's energy had a search for lower electronic states, spin-polarised ones included (a lighter one in HSE06). Each gas is the lowest of a few shapes, in each functional's own lowest spin, which needn't be the measured ground state.", "starting_surface": "H₁₈N₆₀Si₄₅, over 149.9 Å². The slab was cut from the bulk crystal, with five atomic planes. Its lowest layers are held at the bulk's places, and their cut bonds are capped with H. Its top was annealed with the learned potential PET-MAD-S 1.6, and r²SCAN+rVV10 then chose among several forms. This is the cleaved face, whose threefold Si and twofold N atoms have states in the gap. The crystal's own narrow channels run straight through the slab, to its held back. All that, and any count in its name, describes the surface as it was first made. A further search with nothing added, on learned potentials and then in DFT, found a rearranged form, which is the start here. Its energy against the first, in eV a cell, is -1.51 in r²SCAN+rVV10, -1.93 in RPBE and -1.71 in rev-vdW-DF2. Back bonds broken: 3 Si–N. New ones: 9 Si–N. Pairs of tetrahedra that share an edge, which may be unusually reactive: 9, against 0 at first. Atoms other than H, N, O, S and halogens that lie over 1.2 Å from the first places that they best match: 3 Si (up to 2.2 Å). A real surface needn't have this form.", "search": "Basin hopping with short anneals, on the learned potentials PET-MAD-XS and PET-MAD-S (1.6), which have no spin, tried 22,363 structures, with the added atoms on the surface, in its bonds and beneath it. From the lowest, 200 more were tried on another learned potential. The lowest from a search that began on the surface as it was first made was a start and a candidate too. The lowest structures from other starting surfaces, at a neighbouring coverage (after a further search) and with other added elements were also tried here, first on a learned potential. The surface's own atoms could move, but none was added or lost. A structure didn't count if a molecule had come off (but for a hydride that hydrogen bonds hold), if two like added atoms had bonded, if one lay among the held atoms, or if it stood over 6 Å above the starting top. DFT calculated 21 of them and relaxed 2, with PET-MAD-S choosing the optimiser's steps. The lowest in this cell needn't be the real surface's form, nor one that it can reach.", "known_errors": "This surface's values haven't been checked against measurements. On elemental metals, r²SCAN+rVV10 overbound 14 measured adatoms by a mean 12% of their bonds (0.41 eV), and RPBE erred by 5%. Against nine measured enthalpies of reactions among main-group gases, the bare electronic energies were off by a mean 2% (0.16 eV) in r²SCAN+rVV10, 8% in RPBE, 5% in rev-vdW-DF2 and 2% in HSE06. Against four of tungsten's fluorides, which also lack spin–orbit coupling, r²SCAN+rVV10 overbound by a mean 7% (0.9 eV). Removal energies haven't been checked against measurements, and aren't etch rates. They can jump by several eV between coverages, with how well the hole heals. Of about 1,600 whose remaining atoms another calculation also reached, a fifth were over 10% lower with the rest in its lowest known form. RPBE's removal energies can be far below the others'. In one test each on Si, TiN and HfO₂, relaxing the slabs in RPBE at its own volume raised them by 1, 5 and 19% (up to 0.65 eV), which closed under a fifth of that difference. A second search, twice as hard and from another seed, ended over 0.05 eV a cell above or below the first in 3 of 78 plain overlayers, and in 33 of 76 rebuilt layers. Those 33 differed by a median 3% of the mean reaction energy (0.04 eV), and four by over 10%. On the same structures and one k-point, VASP differed from our DFT code by a mean 0.7% in both 173 reaction energies (0.01 eV) and 100 removal energies (0.03 eV). Lower structures can still have been missed. A rebuilt layer's shift of levels depends on the structure that its search ended in, which all the methods share. In 76 such layers a second search moved it by a mean 22% (0.24 eV) in r²SCAN+rVV10, and by up to 2 eV, with a change of sign. It moved 78 plain overlayers' shifts by a mean 4%, and seven of those by 0.05 to 0.5 eV.", "lowest_structure_in_r²SCAN+rVV10": "Back bonds broken in the cell: 9. Added atoms that lie beneath a neighbour, other than H on N, O or a halogen: 0. Atoms other than H, N, O, S and halogens that lie over 1.2 Å from the starting places that they best match: 3 Si (up to 2.2 Å). Still whole: 0 of the 9 HF. New bonds among the surface's own atoms: 3 Si–N. These changes count from the rearranged start. Of the back bonds of the surface as it was first made it breaks fewer (none), so some may only undo that rearrangement.", "reaction_energies_eV (negative is downhill)": [{"reaction": "HF(g) → HF(surface, split or whole)", "mean_from_the_starting_surface": {"r²SCAN+rVV10": -4.21, "RPBE": -3.37, "rev-vdW-DF2": -3.82, "HSE06": -3.94}, "methods_on_its_sign": "they agree", "mean_from_7_to_9_in_the_cell": {"r²SCAN+rVV10": -4.42, "RPBE": -3.6, "rev-vdW-DF2": -4.06, "HSE06": -4.2}}], "taking_off_an_atom": {"about": "The energy to take one atom of the surface into the gas, alone or with ligands from within 5 Å. PET-MAD-S ranked up to 12 unlike atoms that have enough within that reach, mostly with only their own and the nearest others, and DFT relaxed what the easiest of those left behind. That had no further search, so each value is an upper bound on its reaction's energy in this cell. A lone atom was taken from a modified site. Bonds and moves are net changes, since a like atom can drop into the hole. Only these products were tried.", "from_this_surface": [{"leaves_as": "SiF₄(g)", "its_unpaired_electrons_in_r²SCAN+rVV10": 0, "energy_eV": {"r²SCAN+rVV10": 8.9, "RPBE": 6.67, "rev-vdW-DF2": 8.1, "HSE06": 8.25}, "methods_on_the_sign": "they agree", "bonds_cut": {"Si–N": 3, "Si–F": 3}, "net_bonds_gained_by_the_rest": {"Si–N": 1}, "its_ligands": "It had 1 of its 4 ligands, and took 3 from other atoms.", "atoms_tried": 1, "largest_move_of_the_rest_Å": 1.39}, {"leaves_as": "NH₃(g)", "its_unpaired_electrons_in_r²SCAN+rVV10": 0, "energy_eV": {"r²SCAN+rVV10": 6.07, "RPBE": 4.43, "rev-vdW-DF2": 5.3, "HSE06": 5.73}, "methods_on_the_sign": "they agree", "bonds_cut": {"N–H": 3, "Si–N": 3}, "net_bonds_gained_by_the_rest": {"Si–N": 3}, "its_ligands": "It had none of its 3 ligands, and took 3 from other atoms.", "atoms_tried": 4, "largest_move_of_the_rest_Å": 1.04}]}, "the_modified_layer": {"about": "All in r²SCAN+rVV10, as means over each group. For the surface's own atoms, two numbers are the values before and after the modification. Bonds are judged by distance. A back bond joins two of the starting surface's atoms, other than H and terminal groups, and counts as broken once it's 25% longer or another atom has gone into it. ICOHP (more negative for a stronger covalent bond, and not a bond energy) and the bond order ICOBI come from our DFT code's own, still provisional projection, and compare only between bonds of the same elements. Bader's charges are left out where their basins are in doubt. Löwdin's depend on the projection, and show only trends.", "added_atoms": [{"atoms": "9 F, bonded to 1 Si", "height_over_those_Å": 1.27, "Bader_charge_e": -0.88, "Löwdin_charge_e": -0.48, "F–Si": {"length_Å": 1.594, "ICOHP_eV": -8.79, "ICOBI": 0.65}}, {"atoms": "9 H, bonded to 1 N", "height_over_those_Å": 0.87, "Bader_charge_e": 0.43, "Löwdin_charge_e": 0.35, "H–N": {"length_Å": 1.013, "ICOHP_eV": -8.68, "ICOBI": 0.84}}], "lowest_and_highest_added_atom_over_the_starting_top_Å": [0.32, 0.77], "mean_distance_to_the_nearest_like_added_atom_Å": {"F": 4.16, "H": 3.46}, "the_surface's_atoms": [{"atoms": "9 N, bonded to 1 H of the added atoms", "rise_Å": 0.04, "Bader_charge_e": [-2.34, -2.01], "change_of_Löwdin_charge_e": 0.0, "back_bonds_an_atom": {"before": 3.0, "kept": 2.0, "broken": 1.0}, "kept_back_bonds": {"to": "Si", "length_Å": [1.745, 1.703], "ICOHP_eV": [-8.06, -8.65], "ICOBI": [0.827, 0.827]}}, {"atoms": "9 Si, bonded to 1 F of the added atoms", "rise_Å": 0.2, "Bader_charge_e": [3.09, 3.27], "change_of_Löwdin_charge_e": 0.21, "back_bonds_an_atom": {"before": 3.7, "kept": 2.7, "broken": 1.0, "new": {"N": 0.3}}, "kept_back_bonds": {"to": "N", "length_Å": [1.726, 1.709], "ICOHP_eV": [-8.46, -8.39], "ICOBI": [0.904, 0.802]}}], "broken_back_bonds_in_the_cell": 9}, "levels_eV": {"about": "The edges are the highest filled and lowest empty levels on the mesh, from the vacuum over the top face. The whole slab's are often states of its untreated back, so the upper half's take only levels with a third or more of their weight above about the starting slab's middle, and can jump by 1 eV or more as a level crosses that share. They are a thin slab's, which may be surface states, and aren't the bulk's ionisation energy or electron affinity.", "edges": {"r²SCAN+rVV10": {"before": {"whole_slab": [-6.38, -3.11], "upper_half": [-6.38, -3.11]}, "after": {"whole_slab": [-6.25, -1.59], "upper_half": [-6.25, -0.93]}}, "HSE06": {"before": {"whole_slab": [-6.97, -2.82], "upper_half": [-6.97, -2.82]}, "after": {"whole_slab": [-6.91, -1.86], "upper_half": [-6.91, -0.89]}}}, "rise_of_the_vacuum_level_over_the_held_atoms'_potential": {"r²SCAN+rVV10": -0.32, "RPBE": -0.3, "rev-vdW-DF2": -0.34, "HSE06": -0.26}}, "other_structures": {"others_that_r²SCAN+rVV10_relaxed_to_within_0.01_to_0.2_eV_a_cell": 0}, "structure": {"about": "Relaxed in r²SCAN+rVV10, in Cartesian Å, and without its 60 deepest atoms.", "cell": [[13.158, 0.0, 0.0], [-6.579, 11.395, 0.0], [0.0, 0.0, 27.0]], "added": ["F 4.34 4.87 10.25", "F -2.23 8.67 10.25", "F 10.92 1.07 10.25", "F 2.05 1.40 10.25", "F 2.05 9.00 10.25", "F 8.63 5.20 10.25", "F 6.77 1.33 10.25", "F 0.19 5.12 10.25", "F 6.77 8.92 10.25", "H 4.65 1.98 9.81", "H -1.93 5.78 9.81", "H -4.04 10.63 9.81", "H 4.65 9.58 9.81", "H 2.54 6.83 9.81", "H 9.12 3.03 9.81", "H -0.61 10.18 9.81", "H -0.61 2.59 9.81", "H 5.97 6.39 9.81"], "others": ["N 2.19 3.80 9.13", "N 8.77 0.00 9.13", "N -4.39 7.60 9.13", "Si 3.89 4.03 8.98", "Si 10.46 0.23 8.98", "Si -2.69 7.83 8.98", "Si 1.55 2.22 8.98", "Si 1.55 9.81 8.98", "Si 8.13 6.02 8.98", "Si 1.15 5.15 8.98", "Si 7.73 1.35 8.98", "Si 7.73 8.95 8.98", "N 4.61 2.50 8.95", "N -4.47 10.34 8.95", "N 4.61 10.10 8.95", "N 2.11 6.54 8.95", "N 8.69 2.74 8.95", "N -1.97 6.30 8.95", "N -0.14 9.95 8.95", "N 6.44 6.15 8.95", "N -0.14 2.35 8.95", "N 4.39 7.60 7.67", "N 4.39 0.00 7.67", "N -2.19 3.80 7.67", "Si -3.91 11.20 7.57", "Si 2.66 7.40 7.57", "Si 9.24 3.60 7.57", "Si 5.08 1.59 7.57", "Si 5.08 9.19 7.57", "Si -1.50 5.39 7.57", "Si -1.16 10.00 7.57", "Si 5.42 6.20 7.57", "Si -1.16 2.41 7.57", "N 2.00 1.40 7.54", "N 2.00 9.00 7.54", "N 8.57 5.20 7.54", "N 4.37 4.83 7.54", "N 10.95 1.03 7.54", "N -2.21 8.63 7.54", "N 0.21 5.17 7.54", "N 6.79 1.37 7.54", "N 6.79 8.97 7.54", "N 4.62 2.42 6.10", "N -4.40 10.39 6.10", "N 4.62 10.01 6.10", "N 2.18 6.59 6.10", "N -1.96 6.21 6.10", "N 8.75 2.79 6.10", "N -0.22 9.98 6.10", "N 6.36 6.18 6.10", "N -0.22 2.39 6.10", "N 2.19 3.80 6.10", "N 8.77 0.00 6.10", "N 8.77 7.60 6.10", "Si 1.51 9.81 6.09", "Si 7.74 1.39 6.09", "Si 8.09 6.01 6.09", "Si 7.74 8.98 6.09", "Si 1.51 2.21 6.09", "Si 3.91 4.00 6.09", "Si 1.16 5.18 6.09", "Si 10.49 0.20 6.09", "Si -2.67 7.80 6.09"]}, "beyond_DFT": {"method": "The RPA is exact exchange and the random-phase approximation's correlation on PBEsol's orbitals, in our DFT code, as single points without spin on the r²SCAN+rVV10 structures, and rSE adds renormalised single excitations. The slabs have one shifted k-point, or 2×2 where that needed a large correction, and 10 Å or more of vacuum, and the response a cutoff of 200 eV, with our DFT code's own corrections for the mesh and that cutoff. A 2×2 mesh moved three such energies by at most 2%, and six with large corrections by 1 to 22% (about 0.02 eV at most). 400 eV moved three on Si(100) by about 1%. These values haven't been checked against measurements.", "k_mesh": "1×1", "reaction": "HF(g) → HF(surface, split or whole)", "mean_from_the_starting_surface_eV": {"RPA": -4.0, "RPA+rSE": -4.02}}, "run_times": ["r²SCAN+rVV10 relaxation of the starting surface in our DFT code, with other functionals' single points, 2 runs (123 atoms): 472 to 1,099 s each on 16 vCPUs (AMD EPYC, Intel Xeon).", "r²SCAN+rVV10 relaxations of a gas in our DFT code, with other functionals' single points, 3 runs (2 to 5 atoms): 56 to 1,851 s each on 8 vCPUs (AMD EPYC).", "relaxations with the treatment undone, on the learned potential PET-MAD-S (1.6): 55 s on 16 vCPUs (AMD EPYC 9755).", "HSE06 single points in our DFT code, from r²SCAN+rVV10's states, 2 runs (123 to 141 atoms): 32 to 72 s each on one H100.", "basin hopping on the learned potentials PET-MAD-XS and PET-MAD-S (1.6), 4 runs (141 atoms): 3,338 to 5,316 s each on 16 vCPUs (AMD EPYC, Intel Xeon).", "random changes to structures, with no calculation: 10 s on 4 vCPUs (AMD EPYC).", "relaxations with a learned potential, and not DFT, 2 runs (141 atoms): 2 to 27 s each on one shared H100.", "r²SCAN+rVV10 relaxations of a coverage's candidates in our DFT code, with other functionals' single points (141 atoms): 2,368 s on 16 vCPUs (Intel Xeon).", "r²SCAN+rVV10 relaxations of the surfaces that products leave behind, in our DFT code, with other functionals' single points (137 atoms): 1,040 s on 16 vCPUs (AMD EPYC).", "the RPA on PBEsol's orbitals, in our DFT code, 2 runs (123 to 141 atoms): 62 to 64 s each on one H100.", "the RPA on PBEsol's orbitals, in our DFT code (2 atoms): 10 s on one H200."]}